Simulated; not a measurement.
{"formula": "Fr2Rb2CuO2", "space_group": "C2/m", "property": "relaxed structure and formation energy", "method": {"name": "r²SCAN+rVV10", "program": "dft", "known_error": "On layered crystals in our tests, it missed measured formation enthalpies by 0.08 eV per atom and volumes by 1.9% on average."}, "notes": ["The values with spin–orbit coupling rest on a further run, with no atom moved. All the others leave it out.", "The hull is built from a list of measured and predicted phases of these elements, in the same method. Most of those were relaxed by a learned potential and then loosely by DFT, which in a few left the potential's cell as it was.", "The states at the Fermi level are averaged over about 0.1 eV.", "The formation energy is relative to bcc Fr (a calculated form, as the solid has never been made), bcc Rb, fcc Cu and O₂ molecules.", "Our list of phases has no other structure of this formula, so none was compared.", "Nearly all the compounds of Fr from which the hull is built are copies of like elements' compounds, so a missing competing phase is likelier than usual.", "r²SCAN binds monovalent Cu in oxides too weakly against divalent Cu and the metal, by about 0.1 eV for each Cu atom in our test against measurement. So it makes Cu₂O unstable against CuO and Cu, though the real one is stable.", "Francium has no stable isotope, so this crystal is radioactive."], "values": {"formation_energy_eV_per_atom": -0.994, "energy_above_hull_meV_per_atom": 5, "band_gap_eV": 0.0, "states_at_fermi_level_per_eV_per_atom": 0.2, "unenhanced_sommerfeld_coefficient_mJ_per_K2_per_mol_of_atoms": 0.47, "density_g_per_cm3": 4.37, "volume_Å3_per_atom": 38.71, "magnetic_order": "none", "formation_energy_with_spin_orbit_eV_per_atom": -0.999, "band_gap_with_spin_orbit_eV": 0.0, "states_at_fermi_level_with_spin_orbit_per_eV_per_atom": 0.2, "dimensions_of_bonding": 2, "is_polar": false, "nearest_neighbours_Å": {"Cu–O": 1.8, "Rb–O": 2.77, "Fr–O": 2.97}, "neighbours": {"Fr": "2 O at 2.97 Å (92° apart)", "Rb": "3 O (1 at 2.77 and 2 at 2.83 Å) [RbO₃, with angles of 98°]", "Cu": "2 O at 1.80 Å (180° apart)", "O": "1 Cu at 1.80 Å, 3 Rb (1 at 2.77 and 2 at 2.83 Å) and 2 Fr at 2.97 Å [OCuRb₃Fr₂ octahedron, angles 82 to 98°]"}, "shortest_distances_of_other_pairs_Å": {"Rb–Cu": 3.43, "Fr–Cu": 3.61, "Rb–Rb": 3.66, "Fr–Rb": 3.89}, "lowest_mixture_of_other_formulas": [{"formula": "Rb3CuO2", "space_group": "P2_1/c", "share_of_atoms": 0.571, "formation_energy_eV_per_atom": -1.174, "structure_is_from": "the Materials Project"}, {"formula": "Fr2O", "space_group": "R-3m", "share_of_atoms": 0.229, "formation_energy_eV_per_atom": -1.147, "structure_is_by_analogy": true}, {"formula": "Fr7O", "space_group": "P-6m2", "share_of_atoms": 0.152, "formation_energy_eV_per_atom": -0.434, "structure_is_by_analogy": true}, {"formula": "Cu", "share_of_atoms": 0.048}], "energy_above_that_mixture_meV_per_atom": 5}, "structure": {"cell": {"a": 13.704, "b": 4.286, "c": 11.77, "beta": 128.37}, "sites": [["Fr", "4i", 0.4434, 0, 0.7179], ["Rb", "4i", 0.2582, 0, 0.88], ["Cu", "2a", 0, 0, 0], ["O", "4i", 0.09, 0, 0.9363]], "relaxed_in": "r²SCAN+rVV10", "before_relaxation": {"source": "a guess, made by putting other elements into another crystal's structure, with its cell estimated from like compounds, by learned potentials and a fit to DFT's volumes", "space_group": "C2/m", "cell": {"a": 13.806, "b": 4.38, "c": 11.299, "beta": 123.69}, "sites": [["Fr", "4i", 0.4671, 0, 0.7169], ["Rb", "4i", 0.2718, 0, 0.8848], ["Cu", "2a", 0, 0, 0], ["O", "4i", 0.0929, 0, 0.9327]]}}, "notes_on_the_results": {"notes": ["DFT reaches this structure both by itself and after a learned potential has taken the relaxation's first steps. No distortion of lower symmetry was looked for, except any that an order of spins or orbitals brings, so the crystal may be unstable against one.", "The strongest bonds, judged by their lengths, form layers, and the shortest contact between those is Fr–Fr at 5.02 Å.", "Weak moments appear on a coarse mesh of k-points, but not on the finest."]}, "run_times": {"relaxation_and_ground_state": ["The learned potential PET-MAD, first guess at the structure, which DFT may not use (7 atoms): 11 s on 4 vCPUs (AMD EPYC).", "r²SCAN+rVV10 single point, 3 runs (7 atoms): from 33 s (120 k-points, light settings) to 70 s (36 k-points, spin-polarised) on 4 vCPUs, summing to 2.5 min.", "r²SCAN+rVV10 single point, 2 runs (7 atoms, 120 k-points, spin-polarised, light settings): 17 to 35 s each on 16 vCPUs (Intel Xeon).", "r²SCAN+rVV10 relaxation, 5 runs (7 atoms): from 39 s (81 k-points, 2 steps) to 4.8 min (180 k-points, spin-polarised, 25 steps) on 16 vCPUs, summing to 15 min.", "r²SCAN+rVV10 single point with band energies (7 atoms, 180 k-points, bands at 252 k-points): 38 s on 16 vCPUs (AMD EPYC).", "r²SCAN+rVV10 single point with density of states (7 atoms, 81 k-points, 648-point k-mesh for the density of states): 25 s on 16 vCPUs (Intel Xeon).", "r²SCAN+rVV10+SOC single point with density of states (7 atoms, 81 k-points, 648-point k-mesh for the density of states): 3.3 min on 16 vCPUs (Intel Xeon).", "Together these used 5.5 vCPU-hours."]}}